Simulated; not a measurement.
{"formula": "Mn3Au11", "space_group": "C2/m", "property": "magnetic moments under pressure", "method": {"name": "r²SCAN, from cells of slightly less and more volume with the shape and atoms relaxed, at 0 K", "program": "dft", "known_error": "In our tests of r²SCAN on three strongly magnetic metals, the net moment's fall with pressure was within 12% of the measured one in two of them, but three times too small in YFe₂, and in 29 crystals whose d ln m/d ln V was 1 or more, another meta-GGA found no magnetic order in half, and typically differed by a factor of two in the rest."}, "notes": ["The values leave out spin–orbit coupling.", "The remaining notes are on the crystal's structure and ground state.", "r²SCAN can give a metal moments that are too large, or that the real one lacks, and can choose the wrong order."], "caution": "Some of these results are doubtful; see the notes after them.", "values": {"log_moment_slope_with_log_volume": 0.25, "hydrostatic_bulk_modulus_GPa": 141}, "structure": {"cell": {"a": 9.195, "b": 4.023, "c": 13.017, "beta": 98.16}, "sites": [["Mn", "2a", 0, 0, 0], ["Mn", "4i", 0.4276, 0, 0.6449], ["Au", "2c", 0, 0, 0.5], ["Au", "4i", 0.1411, 0, 0.2154], ["Au", "4i", 0.1402, 0, 0.7109], ["Au", "4i", 0.2845, 0, 0.4288], ["Au", "4i", 0.2871, 0, 0.9307], ["Au", "4i", 0.4316, 0, 0.1421]], "relaxed_in": "r²SCAN", "starting_structure": "a calculated one from the Materials Cloud three-dimensional crystals database, as copied in the data set Massive Atomic Diversity"}, "ground_state": {"method": "r²SCAN", "program": "dft", "energy_above_hull_meV_per_atom": 3, "magnetic_order": "antiferromagnetic"}, "notes_on_the_results": {"notes": ["With 2% less and more volume (steps of 0.02 in ln V), and the shape and atoms relaxed, in the same magnetic order, the pressure changes by +2.98 and −2.66 GPa, which is a bulk modulus of 141 GPa. Each 1% of volume changes a by 0.34%, b by 0.31% and c by 0.35%, and the angles too.", "The integral of the spin density's size, which is 1.03 μB per atom, changes by −0.52% when squeezed and by +0.49% when stretched, so d ln m/d ln V is 0.25.", "Its elastic constants didn't settle whether the structure is mechanically stable, and these results are for it with its symmetry kept."]}, "run_times": {"this_property": ["r²SCAN relaxation in a fixed cell, 9 runs (28 atoms, 192 k-points, spin-polarised): from 2.3 min to 2.8 min (both of those: 2 steps) on 16 vCPUs (AMD EPYC), summing to 23 min."]}}